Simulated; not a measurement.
{"material": "amorphous Sb₂₇Te₅₀Se₂₃", "family": "selector and phase-change alloys", "design": {"base": "Te", "second": "Sb", "second_percent": 27, "third": "Se", "third_percent": 23, "fourth": null, "fourth_percent": 0}, "nominal_atomic_percent": {"Sb": 27.0, "Se": 23.0, "Te": 50.0}, "method": "One cell of this glass, which learned potentials quenched from the melt and DFT then relaxed. One cell's values scatter about the glass's. The melts were cooled under a load, which was chosen to bring six trial glasses near their measured densities. So fast a quench leaves more disorder than a real glass has, and the composition may really crystallise or unmix. VASP then calculated the cells in r²SCAN+rVV10 at one k-point, without spin. A cell counts as relaxed if no force is over 0.15 eV/Å. A learned potential proposes how the ions follow a strain or a field, and directions in which it slides are pinned. That can leave one cell's modulus a fifth too high. The moduli are Voigt's averages, an upper bound. Neighbours are counted within 0.4 Å of the sum of their covalent radii but not across four-membered rings, and their means are over the atoms. The mean bond length averages each kind of bond's median. The formation energy is from the elements' crystals and molecules, whose runs had their own cutoff and k-meshes, with no correction. The electrons' responses are plain r²SCAN's. The spectrum is of independent electrons on a finer mesh, with the empty bands raised by HSE06's shift. Tauc's line is fitted where α is 100,000 to 400,000 per cm. The index is at 1550 nm, from that spectrum alone. The index leaves out the defects' absorption, below the Tauc gap or under 0.25 eV in r²SCAN. A nearly gapless cell's index can be a fifth from the others'.", "check_against_measurements": {"summary": "Against measurements on chalcogenide films and glasses, this method's mean error, and its root-mean-square error in a change, were: density 3% low and 4% (32 cases, and 1 with no value); Young's modulus 14% low and 20% (32 cases); index 7% high and 11% (18 cases); dielectric constant κ 4% high and 24% (8 cases, and 2 with no value); Tauc gap 22% low and 29% (27 cases). Over amorphous materials of all sorts, they were 1% high and 2% for 50 bond lengths, and 1% high and 13% for 53 coordination numbers. Between like materials the Tauc gap did no better than predicting no change. There were too few cases to judge dielectric constant κ. No formation energy or thermal conductivity was compared.", "properties": {"density": {"bar": "met", "least_change_taken_as_resolved": "10%"}, "Young's modulus": {"bar": "missed, with an error in a change of 20%, against a bar of 13% and 44% for predicting no change", "least_change_taken_as_resolved": "22%"}, "refractive index": {"bar": "missed, with an error in a change of 11%, against a bar of 3.5% and 22% for predicting no change", "least_change_taken_as_resolved": "13%"}, "mean bond length": {"bar": "missed, with an error in a change of 2.7% among films, against a bar of 2% and 22% for predicting no change", "least_change_taken_as_resolved": "4%"}, "mean coordination number": {"bar": "missed, with an error in a change of 13% (15% among films), against a bar of 10% and 69% for predicting no change", "least_change_taken_as_resolved": "17%"}}, "failed": {"Tauc gap, between like materials": "an error in a change of 29%, against a bar of 9% and 24% for predicting no change"}}, "atoms_in_the_cell": {"Sb": 26, "Se": 23, "Te": 49}, "density_g_per_cm3": 5.676, "youngs_modulus_gpa": 22.415, "mean_coordination": 2.51, "mean_bond_length_angstrom": 2.784, "formation_energy_ev_per_atom": -0.034, "refractive_index": 4.636, "tauc_gap_ev": 0.741, "bulk_modulus_gpa": 18.588, "shear_modulus_gpa": 8.628, "hse06_gap_between_levels_at_gamma_ev": 0.253, "failures": ["It gave no response to a field. Its gap in r²SCAN is under 0.25 eV, which is too narrow for a finite field."], "structure_from_the_learned_potential": {"cubic_cell_side_angstrom": 14.719, "positions_angstrom": {"Sb": [[6.977, 6.296, 14.324], [6.387, 2.261, 8.636], [2.511, 0.799, 12.535], [2.267, 10.234, 1.428], [3.703, 14.436, 1.489], [6.793, 8.95, 4.001], [4.388, 4.927, 11.202], [11.906, 9.814, 13.759], [12.168, 3.92, 3.164], [14.463, 6.238, 5.527], [1.22, 4.355, 1.825], [8.059, 0.736, 5.316], [10.387, 5.906, 11.869], [6.182, 0.859, 13.401], [9.689, 1.65, 11.282], [12.929, 7.659, 2.01], [5.771, 6.156, 5.9], [7.093, 12.117, 7.264], [6.434, 10.064, 0.231], [13.553, 2.192, 6.839], [6.538, 3.98, 2.691], [2.862, 8.497, 7.829], [10.929, 8.917, 10.096], [8.249, 12.427, 12.233], [0.692, 10.837, 12.633], [9.322, 1.903, 0.83]], "Se": [[12.552, 7.291, 11.41], [8.162, 8.96, 1.814], [4.955, 7.931, 14.46], [6.813, 5.758, 11.785], [10.817, 7.809, 0.204], [14.373, 9.181, 14.381], [3.004, 10.453, 13.671], [5.171, 4.596, 8.741], [2.436, 1.659, 0.26], [5.724, 11.285, 11.709], [8.382, 14.334, 7.745], [4.193, 13.64, 13.314], [5.553, 4.224, 0.304], [4.553, 2.147, 11.486], [6.889, 2.931, 6.147], [8.697, 3.19, 9.434], [9.458, 6.867, 9.536], [8.689, 10.958, 9.309], [8.374, 2.877, 13.208], [14.602, 3.69, 4.482], [6.999, 1.42, 2.241], [11.805, 6.467, 4.063], [7.253, 14.638, 11.176]], "Te": [[11.831, 11.969, 8.096], [2.692, 12.227, 5.538], [10.587, 4.907, 7.039], [2.615, 11.436, 9.37], [9.418, 4.526, 1.834], [10.891, 2.527, 5.58], [11.407, 9.241, 7.27], [0.682, 3.73, 12.489], [14.714, 13.273, 13.923], [2.647, 1.078, 3.916], [7.057, 9.41, 10.611], [3.795, 7.907, 10.557], [13.169, 4.84, 0.438], [8.197, 12.651, 3.34], [0.864, 12.727, 7.521], [14.093, 14.468, 5.306], [2.356, 5.377, 13.941], [1.122, 7.002, 2.813], [11.594, 13.08, 5.495], [10.786, 13.767, 13.362], [4.682, 13.394, 9.253], [1.183, 7.573, 11.357], [2.159, 9.51, 4.957], [11.411, 11.652, 1.147], [10.833, 14.666, 2.902], [1.255, 12.915, 1.77], [14.376, 0.405, 10.306], [13.265, 1.017, 2.045], [3.586, 3.647, 3.634], [4.771, 6.993, 3.352], [12.059, 0.517, 8.761], [0.091, 8.996, 9.099], [12.637, 10.212, 3.276], [2.315, 5.804, 6.906], [1.449, 2.049, 8.692], [12.689, 12.844, 11.577], [14.259, 9.335, 6.101], [5.82, 13.728, 4.956], [8.393, 6.838, 5.036], [13.117, 5.254, 8.05], [12.433, 2.199, 14.318], [9.05, 11.002, 5.367], [8.765, 8.985, 12.88], [5.715, 8.623, 7.286], [7.704, 13.417, 0.087], [1.277, 4.695, 9.872], [11.876, 3.598, 11.189], [4.759, 11.163, 2.407], [4.011, 0.143, 6.987]]}}, "structure_relaxed_by_dft": {"cubic_cell_side_angstrom": 14.868, "positions_angstrom": {"Sb": [[7.038, 6.255, 14.284], [6.561, 2.18, 8.715], [2.32, 0.858, 12.79], [2.39, 10.381, 1.335], [3.643, 14.766, 1.569], [6.78, 8.985, 4.162], [4.334, 4.815, 11.234], [12.036, 9.992, 13.822], [12.364, 3.928, 3.089], [14.483, 6.364, 5.351], [1.241, 4.547, 1.831], [8.277, 0.686, 5.456], [10.555, 5.84, 11.949], [6.084, 1.081, 13.576], [9.755, 1.65, 11.339], [13.122, 7.902, 2.049], [5.023, 5.835, 5.945], [7.299, 12.24, 7.335], [6.815, 9.944, 0.355], [13.79, 2.102, 6.853], [6.731, 4.154, 2.686], [2.893, 8.74, 7.928], [10.851, 8.853, 10.206], [8.293, 12.76, 12.601], [0.657, 10.95, 12.759], [9.37, 1.972, 0.818]], "Se": [[12.632, 7.387, 11.478], [8.267, 8.608, 2.083], [5.142, 8.037, 14.576], [6.721, 5.725, 11.765], [10.81, 7.928, 14.754], [14.46, 9.212, 14.44], [3.01, 10.648, 13.683], [5.015, 4.316, 8.741], [2.185, 1.734, 0.39], [5.963, 11.52, 12.198], [8.593, 14.451, 7.861], [4.125, 13.99, 13.613], [5.568, 4.305, 0.365], [4.388, 2.085, 11.541], [7.087, 2.862, 6.238], [8.682, 3.358, 9.631], [9.583, 6.675, 9.588], [8.724, 11.115, 9.421], [8.485, 2.918, 13.305], [14.768, 3.782, 4.341], [7.157, 1.586, 2.356], [12.002, 6.579, 4.065], [7.229, 14.854, 11.431]], "Te": [[11.998, 12.022, 8.197], [2.804, 12.437, 5.579], [10.691, 4.694, 7.183], [2.659, 11.671, 9.462], [9.586, 4.672, 1.659], [11.113, 2.409, 5.571], [11.65, 9.301, 7.456], [0.663, 3.785, 12.668], [14.764, 13.34, 14.161], [2.696, 1.241, 4.141], [6.926, 9.734, 10.629], [3.81, 7.933, 10.591], [13.505, 4.905, 0.494], [8.345, 12.612, 3.218], [0.95, 12.968, 7.564], [14.257, 14.561, 5.301], [2.467, 5.424, 13.996], [1.062, 7.299, 2.679], [11.731, 13.186, 5.601], [11.09, 14.486, 13.65], [4.835, 13.458, 9.324], [1.206, 7.58, 11.458], [2.129, 9.764, 4.852], [11.457, 11.712, 1.154], [10.918, 14.816, 2.967], [1.324, 13.028, 1.817], [14.511, 0.397, 10.414], [13.328, 1.102, 2.099], [3.811, 3.769, 3.79], [4.698, 7.103, 3.426], [12.251, 0.59, 8.765], [0.216, 8.714, 8.959], [12.891, 10.49, 3.294], [2.303, 6.041, 6.989], [1.5, 1.999, 8.802], [12.721, 13.217, 11.816], [14.381, 9.478, 6.006], [6.076, 13.791, 4.862], [8.201, 7.097, 5.785], [13.22, 5.446, 7.89], [12.524, 2.17, 14.372], [9.22, 11.105, 5.406], [8.949, 8.857, 13.022], [6.21, 8.103, 7.48], [7.57, 13.815, 0.222], [1.136, 4.562, 10.009], [12.044, 3.505, 11.373], [4.904, 11.214, 2.297], [4.242, 0.038, 7.024]]}}, "run_times": ["melt and quench on a learned NEP in LAMMPS, and an anneal on PET-MAD-S 1.6, 6 runs (96 to 102 atoms): 891 to 1,245 s each on 4 vCPUs (AMD EPYC).", "r²SCAN+rVV10 relaxation in VASP, 6 runs (96 to 102 atoms): 844 to 2,745 s each on 16 vCPUs (AMD EPYC, Intel Xeon).", "a step, with no result, 4 runs: 112 to 13,425 s each on 16 vCPUs (AMD EPYC).", "r²SCAN+rVV10 elastic constants in VASP, 6 runs (96 to 102 atoms): 1,264 to 1,963 s each on 16 vCPUs (AMD EPYC, Intel Xeon).", "HSE06 levels in VASP, 4 runs (96 to 102 atoms): 188 to 273 s each on 16 vCPUs (AMD EPYC).", "r²SCAN optical spectrum in VASP, 4 runs (96 to 102 atoms): 709 to 1,176 s each on 16 vCPUs (AMD EPYC)."]}